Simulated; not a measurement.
{"formula": "Hg6Si2O7", "space_group": "C2/m", "property": "large polarons", "method": {"name": "r²SCAN, by Fröhlich's model and Feynman's solution of it, from the band masses, the Born charges and the vibrations at Γ", "program": "dft", "known_error": "In our tests on six simple semiconductors and halides, the electrons' coupling lay within 20% of the value that follows from measurements in five (listed by Devreese, arXiv:cond-mat/0004497) and was half of it in CuCl (whose measured phonon we took from memory), and holes, edges of d or f bands and compounds of Pb, Bi or Po weren't tested."}, "notes": ["Spin–orbit coupling is left out. Where an edge is made of the levels of Hg, other than s levels, it can change that carrier's mass severalfold, and the other values change with the mass.", "Masses are in electron masses, at the polar phonons' energy from each band edge, and α is the Fröhlich coupling. The model leaves out short-range forces, which can trap a carrier whatever its α.", "Here k is in the reciprocal vectors of the cell that is given.", "The remaining notes are on the crystal's structure and ground state.", "The gap in r²SCAN is typically 20 to 30% too narrow, by our tests."], "caution": "Some of these results are doubtful; see the notes after them.", "structure": {"cell": {"a": 11.818, "b": 7.634, "c": 6.1, "beta": 111.57}, "sites": [["Hg", "4i", 0.3853, 0, 0.9528], ["Hg", "8j", 0.116, 0.26, 0.5831], ["Si", "4i", 0.1474, 0, 0.1031], ["O", "2a", 0, 0, 0], ["O", "4i", 0.1944, 0, 0.8805], ["O", "8j", 0.1937, 0.1766, 0.262]], "relaxed_in": "r²SCAN", "starting_structure": "a measured one from the Crystallography Open Database"}, "values": {"electron_frohlich_coupling": 1.6, "electron_polaron_binding_meV": 58, "electron_polaron_mass_m_e": 1.0, "hole_frohlich_coupling": 2.2, "hole_polaron_binding_meV": 86, "hole_polaron_mass_m_e": null, "mean_longitudinal_polar_phonon_meV": 36}, "ground_state": {"method": "r²SCAN", "program": "dft", "energy_above_hull_meV_per_atom": 0, "magnetic_order": "none"}, "notes_on_the_results": {"notes": ["ε∞ is 5.27 and ε₀ is 11.2, and 1/ε∞ − 1/ε₀, as a mean over directions, is 0.103. The longitudinal polar modes that screen most lie between 15 and 112 meV. One mean stands for them only roughly.", "Electrons, at a point near k = (0.56, 0, 0.17): the conductivity mass is 0.76, and α uses ⟨√m⟩² = 0.53. Summed over the polar modes, α is 1.60, and with a mean phonon of 36 meV the length √(ħ/2mω) is 14.2 Å. The polaron is bound by 58.1 meV, and its mass is 1.0. At 0.25 Å⁻¹ from this edge the band is still within 0.04 eV of it, where even the heaviest fitted mass would put it 0.39 eV away. So the band is flatter along that way than the model takes it to be, or has another valley there, and these carriers' values are rough.", "Holes, at the zone-boundary point k = (0.5, 0.5, 0): the conductivity mass is 0.83, and α uses ⟨√m⟩² = 1.3. Summed over the polar modes, α is 2.20, and with a mean phonon of 38 meV the length √(ħ/2mω) is 8.9 Å. The polaron is bound by 85.8 meV, and its mass is 1.7. With the band's anisotropy, the coupling adds to the polaron's mass, to first order, as α = 3.28 would in a round band. By direction and band, the masses run from about 0.36 to 39 or more, so one mass stands for them only roughly. The band is no ellipsoid, and by a rough estimate its warping could change the polaron's mass by over a fifth. So the polaron's mass counts as no value. Another valley at Γ, 0.07 eV further from the gap, is left out.", "Each band within 0.12 eV of an edge is calculated out to 0.4 Å⁻¹ from it, and interpolated smoothly between the calculated directions. The conductivity mass is from the carriers' mean squared speed in those bands, by Boltzmann's weights. Their kT is set to two fifths of the phonons' energy, so that a parabolic band's current would be carried at that energy.", "For the coupling and the range of masses, a band is taken as a parabola in each direction, which understates α and the polaron's mass where it flattens further out. Where it doesn't reach the phonons' energy, the parabola is fitted where it comes nearest to that, and is rough. In the coupling, a split-off band counts by its Boltzmann factor at 300 K, or is left out if it's over 0.04 eV away and flat in some direction. A polaron's mass is the conductivity mass times the factor that Feynman's whole solution gives for the ellipsoid that best fits its band."]}, "run_times": {"this_property": ["r²SCAN DFPT Γ-point phonons, permittivity and Born charges with their ground state (15 atoms, 60 k-points, further k-points of its own for the field's response): 45 s on 16 vCPUs (AMD EPYC).", "r²SCAN single point with band energies, 2 runs (15 atoms, 36 k-points): 7 s (bands at 197 k-points) and 9 s (bands at 189 k-points) on 16 vCPUs (AMD EPYC).", "r²SCAN single point with band energies, 4 runs (15 atoms, 36 k-points): from 6 s (bands at 1 k-point) to 12 s (bands at 5 k-points) on 4 vCPUs, summing to 33 s.", "r²SCAN single point with band energies (15 atoms, 36 k-points, bands at 190 k-points): 68 s on 4 vCPUs (Intel Xeon).", "Together these used 23 vCPU-minutes."]}}